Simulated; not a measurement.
{"formula": "Rb3KTl2H6", "space_group": "P-3m1", "property": "refractive index and optical absorption", "method": {"name": "r²SCAN by independent particles, moved to HSE06's gap, without excitons, local fields, phonons or spin–orbit coupling", "program": "dft", "known_error": "In our tests on 54 crystals with direct gaps over 1.2 eV, it missed the refractive index measured below the gap by 3% on average, while Abbe numbers were about a quarter too high, and absorption near the edge was often only half the measured."}, "notes": ["The onsets share the error of HSE06's gap. In our tests on 150 semiconductors to which it gave 1 to 4 eV, HSE06 missed the measured gap by 0.3 eV on average, and was up to about 1 eV too narrow in ionic ones.", "Coordinates of k are in the reciprocal axes of the conventional cell.", "The remaining notes are on the crystal's structure and ground state.", "The gap in r²SCAN is typically 20 to 30% too narrow, by our tests."], "caution": "Some of these results are doubtful; see the notes after them.", "structure": {"cell": {"a": 6.39, "c": 7.837}, "sites": [["Rb", "1a", 0, 0, 0], ["Rb", "2d", "1/3", "2/3", 0.342], ["K", "1b", 0, 0, 0.5], ["Tl", "2d", "1/3", "2/3", 0.8568], ["H", "6i", 0.1876, 0.8124, 0.7003]], "relaxed_in": "r²SCAN", "starting_structure": "a calculated one from the Alexandria database"}, "values": {"refractive_index_at_long_wavelengths": 2.03, "electronic_permittivity": 4.14, "refractive_index_at_589_nm": 2.22, "refractive_index_at_589_nm_by_polarisation": {"across c": 2.21, "along c": 2.23}, "birefringence_at_long_wavelengths": 0.035, "birefringence_at_589_nm": 0.01, "abbe_number": null, "onset_of_direct_absorption_at_1_per_μm_eV": 2.85, "onset_above_band_gap_eV": 0.51, "onset_of_direct_absorption_at_10_per_μm_eV": 3.01, "direct_absorption_at_589_nm_per_μm": 0, "efficiency_of_an_ideal_solar_cell_0.5_μm_thick_by_direct_absorption_percent": 5.0}, "ground_state": {"method": "r²SCAN", "program": "dft", "energy_above_hull_meV_per_atom": 0, "magnetic_order": "none"}, "notes_on_the_results": {"notes": ["Every transition is moved up by 0.21 eV, which makes the least direct gap 2.85 eV, as in HSE06. The band gap in HSE06 is 2.35 eV, and without phonons nothing is absorbed between the two.", "The transition across r²SCAN's least direct gap, at a point near k = (0.31, 0.31, 0), is allowed: its Kane energy 2|p|²/m is 1.31 eV, as a mean over polarisations (2.0 across c and 0.01 along c). Another strong transition lies only 0.10 eV higher, and isn't counted.", "The polarisations' onsets lie close together: their spread, from where one reaches 1 per μm to where all do, is 0.03 eV.", "Up to 10 eV, the mean ε₂, smoothed by 0.1 eV, has peaks of 4.9 at 3.9 eV, 5.4 at 4.8 eV, 5.4 at 5.5 eV and 3.4 at 7.4 eV.", "The mean index rises by 0.2046 from 656 to 486 nm, for an Abbe number of 6.0, which doesn't count, since with phonons the crystal would absorb some of that light across its indirect gap.", "Sunlight (AM1.5G) offers 8.2 mA/cm² above the band gap of 2.35 eV, of which a film 500 nm thick on a mirror, with no reflection at its front, absorbs 2.7 by direct transitions. With only the radiative loss of a perfect absorber with that gap, a film's efficiency would be 5.0%. With so indirect a gap a real film also absorbs with a phonon's help, as silicon does, and could be far more efficient.", "Spin–orbit coupling, which is left out, narrows the least direct gap by 0.23 eV, and may move the onsets by as much."]}, "run_times": {"this_property": ["HSE06 single point with band energies (12 atoms, 36 k-points, bands at 1 k-point): 15 s on 16 vCPUs (Intel Xeon).", "r²SCAN single point with independent-particle optics (12 atoms, 72 k-points, 86 bands, k·p interpolation between the k-points): 33 s on 4 vCPUs (Intel Xeon).", "r²SCAN single point with independent-particle optics (12 atoms, 72 k-points, 1 k-point for the optics, 24 empty bands): 12 s on 4 vCPUs (Intel Xeon).", "Together these used 7.0 vCPU-minutes."]}}